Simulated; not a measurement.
{"formula": "CaLaY", "space_group": "P4/nmm", "property": "electric field gradients and quadrupole couplings", "method": {"name": "r²SCAN", "program": "dft", "known_error": "These runs use the DFT code's usual PAW data, as the ground state did."}, "notes": ["The gradients are for atoms at rest. Vzz is the tensor's principal value of largest size. A coupling is the size of eQVzz/h, for the isotope's tabulated quadrupole moment Q (Stone, IAEA, INDC(NDS)-0833, 2021).", "The gradients are those of the magnetic state, whose order, uneven filling of the orbitals or slight distortion can give a site a gradient or an asymmetry that the structure's symmetry forbids. Where it makes a site's atoms differ, the largest is given. An NQR line leaves out the hyperfine field of that order, which would split it.", "The remaining notes are on the crystal's structure and ground state.", "r²SCAN can give a metal moments that are too large, or that the real one lacks, and can choose the wrong order."], "caution": "Some of these results are doubtful; see the notes after them.", "values": {"sites": {"Ca": {"Vzz_1e21_V_per_m2": -0.68, "asymmetry": 0.4, "isotope": "43Ca", "quadrupole_coupling_size_MHz": 0.667, "highest_NQR_line_MHz": 0.141}, "La": {"Vzz_1e21_V_per_m2": -4.0, "asymmetry": 0.41, "Vzz_axis": "at 41° to its shortest bond (to Y)", "isotope": "139La", "quadrupole_coupling_size_MHz": 19.9, "highest_NQR_line_MHz": 4.2}, "Y": {"Vzz_1e21_V_per_m2": 1.13, "asymmetry": 0.12}}}, "structure": {"origin_choice": 2, "cell": {"a": 3.731, "c": 16.513}, "sites": [["Ca", "2c", 0.25, 0.25, 0.0912], ["La", "2c", 0.25, 0.25, 0.73], ["Y", "2c", 0.25, 0.25, 0.4243]], "relaxed_in": "r²SCAN", "starting_structure": "a calculated one from the Alexandria database"}, "ground_state": {"method": "r²SCAN", "program": "dft", "energy_above_hull_meV_per_atom": null, "magnetic_order": "antiferromagnetic"}, "notes_on_the_results": {"notes": ["At Ca and Y, a coarser mesh of k-points may change the gradient by up to a quarter, or by 0.04 × 10²¹ V/m² where it is small.", "The remaining notes are on the crystal's structure and ground state.", "In its magnetic order, a distortion strains the crystal by up to 0.3% and shifts atoms by up to 0.03 Å, which is averaged out in the structure that is given.", "We don't give the energy above the hull, which is in doubt."]}, "run_times": {"this_property": ["r²SCAN single point with electric field gradients (12 atoms, 400 k-points, spin-polarised): 5.1 min on 16 vCPUs (Intel Xeon).", "r²SCAN single point with electric field gradients on a coarser k-mesh as a check (12 atoms, 200 k-points, spin-polarised): 3.1 min on 16 vCPUs (Intel Xeon).", "Together these used 2.2 vCPU-hours."]}}